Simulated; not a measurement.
{"formula": "HgCd3Se4", "space_group": "P-43m", "property": "point defect", "of": {"defect": "Hg on Cd's site"}, "method": {"name": "DD-RSH-CAM supercell at one k-point, with the atoms held where r²SCAN+rVV10 left them after a search in PBEsol, and corrected for its size", "program": "VASP 6.6.1, with our DFT code for the band gap and the permittivities, and pydefect 0.10.1 for the correction"}, "notes": ["Charges from +2 to −2 were calculated, in a supercell of 48 atoms whose images lie 10.6 Å apart. There, at one mean-value k-point, away from Γ, VASP relaxed 16 defect structures with PBEsol, and then, with r²SCAN+rVV10, the best at each charge that the defect held. A relaxation stops, often at its first step in the second functional, once it is predicted to gain under 4 meV more in the first or 8 meV in the second, and that gain is counted. One that runs out of steps may have up to 50 meV left. The size correction (after Kumagai and Oba) uses a static permittivity of 13.1.", "An electron that might trap itself beside it wasn't sought. This Hg has no valence electron left to give once the defect's charge is 0, so at +2 the further holes are on the host's atoms. Only the nearest neighbours are listed, so longer bonds may be left out.", "The remaining notes are on the crystal's structure and ground state.", "Without spin–orbit coupling, a narrow gap in r²SCAN+rVV10 of a compound of Sb, Te, Hg or Tl can be too wide as well as too narrow.", "With spin–orbit coupling a gap in r²SCAN+rVV10 is usually too narrow, so it needn't be nearer the real one than the gap without."], "caution": "Some of these results are doubtful; see the notes after them.", "values": {"host_band_gap_eV": 1.44, "stable_charges": [2, 0], "further_charges_may_be_stable": true, "transition_levels": [{"charges": "+2/0", "above_valence_band_eV": 0.0, "below_conduction_band_eV": 1.44}]}, "structure": {"cell": {"a": 6.112}, "sites": [["Hg", "1a", 0, 0, 0], ["Cd", "3c", 0, 0.5, 0.5], ["Se", "4e", 0.2516, 0.2516, 0.2516]], "relaxed_in": "r²SCAN+rVV10", "starting_structure": "a calculated one from the Alexandria database"}, "ground_state": {"method": "r²SCAN+rVV10", "program": "our DFT code", "energy_above_hull_meV_per_atom": 9, "magnetic_order": "none"}, "notes_on_the_results": {"notes": ["VASP then ran DD-RSH-CAM on two of the defect's structures and on the perfect cell, with the atoms held. Those are the states that were stable in r²SCAN or might become so, and the hybrid hasn't tested any other charge. The valence-band top is the perfect cell's highest level, moved by r²SCAN's step from its k-point to the true top, and the gap of 1.4 eV is DD-RSH-CAM's by our DFT code. These values leave out spin–orbit coupling, which narrows the ground state's gap by 0.11 eV. DD-RSH-CAM's share of exact exchange falls from 100% at short range to 13% at long range, which is the inverse of the crystal's electronic permittivity, and is half way between at 0.4 Å.", "As the Fermi level rises through the gap, the defect's charge goes from +2 to 0. (+2/0) lies 0.00 eV above the valence-band top and 1.44 eV below the conduction-band bottom. It takes more than one electron at once, and there the charge +1 lies at most 0.00 eV higher (which is what a free hole adds to the charge of 0), so the size of any negative U isn't known. No negative state was found to be stable in the gap.", "Counting from the valence-band top, the study from r²SCAN+rVV10's energies, in HSE06's gap of 1.1 eV, has no level in the gap.", "At a charge of 0, it has 4 Se at 2.66 Å, where Cd had 4 Se at 2.64 Å. At a charge of +2, it has 2 Se at 2.49 Å, where Cd had 4 Se at 2.64 Å (of which 2 Se are now 3.08 Å away), and lies 1.2 Å off the site, and 2 Se atoms have moved 0.9 to 1.0 Å towards the defect's site, and two Se have formed a bond of 2.43 Å.", "That near the valence-band top, and at so high a charge, (+2/0) may not lie in the gap at all, given the error of the correction for the cell's size."], "on_the_method": {"known_error": "This sort of defect wasn't checked systematically, but donors' levels deeper than 0.1 eV were 0.4 eV from measured ones on average, and anion vacancies' 0.2 eV."}}, "run_times": {"this_property": ["Our DFT code, r²SCAN DFPT permittivity and Born charges with their ground state (8 atoms, 256 k-points, further k-points of its own for the field's response): 45 s on 16 vCPUs (Intel Xeon).", "Our DFT code, RPA@r²SCAN dielectric matrix at one q-point with its ground state (8 atoms, 4 k-points, 952 empty bands, 150 eV screening cutoff): 20 s on 16 vCPUs (Intel Xeon).", "Our DFT code, DD-RSH-CAM single point (8 atoms, 5×5×5 k-mesh): 65 s on 16 vCPUs (Intel Xeon).", "Our DFT code, r²SCAN single point, 2 runs (8 atoms): 7 s (54 k-points) and 10 s (256 k-points) on 4 vCPUs (AMD EPYC).", "Our DFT code, r²SCAN single point with band energies, 2 runs (8 atoms, 5×5×5 k-mesh): 6 s (bands at 2 k-points) and 14 s (bands at 36 k-points) on 4 vCPUs (AMD EPYC).", "Our DFT code, HSE06 single point (8 atoms, 5×5×5 k-mesh): 26 s on 16 vCPUs (AMD EPYC).", "Our DFT code, r²SCAN single point with band energies (8 atoms, 5×5×5 k-mesh, bands at 4 k-points): 6 s on 4 vCPUs (Intel Xeon 6975P-C).", "Our DFT code, r²SCAN DFPT Γ-point phonons, permittivity and Born charges with their ground state (8 atoms, 256 k-points, further k-points of its own for the field's response): 2.3 min on 4 vCPUs (AMD EPYC 9R45).", "pydefect, finite-size charge corrections, 16 runs: 2 to 5 s each on 4 vCPUs, summing to 52 s.", "Its runs, timed or not, include those on the perfect crystal, and the semilocal search for the defect's structures."]}}